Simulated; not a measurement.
{"formula": "Ni6O7", "space_group": "P-1", "property": "lattice thermal conductivity", "of": {"temperature_K": 300}, "method": {"name": "the phonons' Boltzmann equation with three-phonon, four-phonon and isotope scattering but none by spins, and wave-like tunnelling between branches, on forces from r²SCAN+U", "program": "The DFT code, phono3py 4.13 and FourPhonon 1.3, with our own scripts for the force constants", "known_error": "In our test of r²SCAN near 300 K on 44 crystals that are bonded in three dimensions, it lay typically 13% above single crystals' measured values and 50% above polycrystals', and one in ten was off by a factor of 2. None of those was a metal or a magnet, or held hydrogen."}, "notes": ["The conductivity is a mean over directions, for the perfect lattice as it is at 0 K, whether or not that survives to this temperature.", "The force constants were fitted to the forces in 70 randomly displaced supercells, with Born charges found by perturbation theory with PBEsol+U, on the crystal as relaxed in that, with a U of 6.2 eV on Ni.", "The forces are those of the antiferromagnetic state that was calculated, at 0 K. Heat that the spins carry is left out, and so is their scattering of phonons. That scattering would lower the lattice's part, above all where the spins are disordered. In our test at 300 K, MnF₂, MnO and MnTe, and NiO and Fe₂O₃ with a U, came out at 0.7 to 1.4 times their measured conductivities, but Cr₂O₃ at 3.4 times.", "The strongest bonds set the cubic forces' share, which says little of a loosely held atom.", "The carriers' medians are weighted by the heat that each mode carries, and that of the free path needn't be the product of the other two. These medians follow whichever modes still carry the heat, so more scattering can raise them.", "Branches are counted from the lowest at each wavevector.", "The phonons' mesh has 245 wavevectors, and a listed mode's share of the heat is that of all its equivalent wavevectors together. The modes nearest Γ also stand for the longer waves that the mesh misses, so their shares, and those of the lowest frequencies, depend on the mesh.", "Tunnelling between branches is in the conductivity, and is left out of the shares of the heat and of the medians.", "An element's sites are numbered in the order in which the structure lists them.", "The heat capacity and the diffusivity too are the vibrations' alone.", "Wavevectors q are in the reciprocal axes of the conventional cell.", "The remaining notes are on the crystal's structure and ground state.", "In our tests on oxides of divalent Mn or Ni, the gap in r²SCAN with a U was mostly too narrow, by up to 1.8 eV.", "r²SCAN+U can choose the wrong magnetic order, or give one to a crystal that really has none."], "caution": "The crystal's structure or ground state is in some doubt; see the notes after the results.", "values": {"conductivity_W_per_m_K": 9.7, "conductivity_by_axis_W_per_m_K": {"a": 10, "b": 10, "c": 8.3}, "isotopically_pure_conductivity_W_per_m_K": 9.8, "conductivity_in_100_nm_grains_W_per_m_K": 6.2, "conductivity_by_axis_within_one_100_nm_grain_W_per_m_K": {"a": 6.7, "b": 6.4, "c": 5.5}, "frequency_below_which_heat_is_carried_in_100_nm_grains_cm-1": {"50%": 100, "90%": 207}, "percent_of_heat_by_the_lowest_three_branches_in_100_nm_grains": 67, "lattice_thermal_diffusivity_mm2_per_s": 2.8, "isochoric_heat_capacity_MJ_per_m3_K": 3.41, "heat_carriers": {"median_free_path_nm": 47, "median_speed_km_per_s": 3.7, "median_lifetime_ps": 12, "percent_of_heat_capacity_that_carries_half_the_heat": 0.71}, "frequency_below_which_heat_is_carried_cm-1": {"50%": 83, "90%": 158}, "percent_of_heat_by_frequency_cm-1": {"0 to 50": 19, "50 to 75": 22, "75 to 100": 23, "100 to 125": 17, "125 to 150": 8, "150 to 175": 3, "175 to 200": 2, "200 to 225": 2, "225 to 250": 1, "over 250": 4}, "percent_of_heat_by_branch": {"1": 34, "2": 20, "3": 23, "4": 5, "5": 6, "6": 1, "7 to 78": 11}, "modes_that_carry_the_most_heat": [{"branch": 2, "at": "q = (1/7, 1/7, 0)", "equivalent_wavevectors": 2, "frequency_cm-1": 43, "speed_km_per_s": 3.8, "lifetime_ps": 78, "percent_of_heat": 3.4}, {"branch": 1, "at": "q = (0, 1/7, 0)", "equivalent_wavevectors": 2, "frequency_cm-1": 32, "speed_km_per_s": 3.7, "lifetime_ps": 89, "percent_of_heat": 3.2}, {"branch": 3, "at": "q = (1/7, 0, 0)", "equivalent_wavevectors": 2, "frequency_cm-1": 70, "speed_km_per_s": 6.8, "lifetime_ps": 20, "percent_of_heat": 2.9}, {"branch": 3, "at": "q = (0, 1/7, −1/5)", "equivalent_wavevectors": 2, "frequency_cm-1": 76, "speed_km_per_s": 6.5, "lifetime_ps": 25, "percent_of_heat": 2.4}, {"branch": 1, "at": "q = (1/7, −1/7, 1/5)", "equivalent_wavevectors": 2, "frequency_cm-1": 61, "speed_km_per_s": 3.8, "lifetime_ps": 67, "percent_of_heat": 1.9}, {"branch": 3, "at": "q = (0, 1/7, 0)", "equivalent_wavevectors": 2, "frequency_cm-1": 62, "speed_km_per_s": 7.0, "lifetime_ps": 15, "percent_of_heat": 1.9}, {"branch": 1, "at": "q = (0, 0, 1/5)", "equivalent_wavevectors": 2, "frequency_cm-1": 28, "speed_km_per_s": 3.7, "lifetime_ps": 60, "percent_of_heat": 1.9}, {"branch": 3, "at": "q = (0, 0, 1/5)", "equivalent_wavevectors": 2, "frequency_cm-1": 50, "speed_km_per_s": 6.5, "lifetime_ps": 16, "percent_of_heat": 1.6}], "heat_capacity_weighted_anharmonic_linewidth_percent_of_frequency": 1.6, "cubic_forces_at_classical_thermal_displacements_percent_of_harmonic": 16, "four_phonon_percent_of_heat_carrying_phonons_scattering": 3, "tunnelling_percent_of_conductivity": 7}, "structure": {"cell": {"a": 5.039, "b": 5.809, "c": 8.915, "alpha": 89.83, "beta": 83.59, "gamma": 73.02}, "sites": [["Ni", "1a", 0, 0, 0], ["Ni", "1c", 0, 0.5, 0], ["Ni", "2i", 0.1459, 0.2124, 0.7163], ["Ni", "2i", 0.2741, 0.9315, 0.4316], ["Ni", "2i", 0.2881, 0.4283, 0.4279], ["Ni", "2i", 0.4237, 0.1469, 0.1472], ["Ni", "2i", 0.4385, 0.6368, 0.1434], ["O", "2i", 0.0062, 0.2302, 0.5112], ["O", "2i", 0.1693, 0.4804, 0.2106], ["O", "2i", 0.1674, 0.9333, 0.1993], ["O", "2i", 0.2924, 0.1839, 0.9273], ["O", "2i", 0.3, 0.6673, 0.9326], ["O", "2i", 0.4573, 0.3624, 0.6301], ["O", "2i", 0.4665, 0.9065, 0.638]], "relaxed_in": "r²SCAN+U (U = 2.4 eV on Ni)", "starting_structure": "a calculated one from the Materials Project"}, "ground_state": {"method": "r²SCAN+U", "program": "dft", "energy_above_hull_meV_per_atom": 56, "magnetic_order": "antiferromagnetic"}, "notes_on_the_results": {"notes": ["The conductivity would be 3% higher without four-phonon scattering, and unchanged in the relaxation-time approximation.", "Our own correction for the longest sound waves, which phono3py's mesh samples poorly, gives 15% of the conductivity.", "The grains' walls are taken to scatter every phonon. The conductivity in grains includes 0.64 W/(m K) of tunnelling, which was calculated again with the walls' scattering added to the modes' widths. The values by axis within one grain include tunnelling.", "Tunnelling isn't calculated again for the mean values without four-phonon scattering and with one isotope of each element, but is held at 0.63 W/(m K).", "By the fitted force constants, the lowest optical mode at Γ is 117 cm⁻¹, moving the atoms mostly along b, with 80% of its kinetic energy on Ni (18% on Ni1 and 16% on Ni5) and 20% on O; and the lowest mode of the waves that double the cell, at q = (0, 0, 1/2), is 66 cm⁻¹, moving the atoms mostly along b, with 77% of its kinetic energy on Ni (20% on Ni6 and 19% on Ni7) and 23% on O. A mode can be low because its atoms are heavy, so these shares needn't show which atom is held most loosely.", "A separate calculation of its harmonic spectrum, by frozen waves, found no imaginary mode at its own wavevectors.", "The remaining notes are on the crystal's structure and ground state.", "Against the structure on which the magnetic orders were first compared, the lowest one's relaxation strains the crystal by up to 2.0% and shifts atoms by up to 0.10 Å."]}, "run_times": {"this_property": ["Drawing of randomly displaced supercells: 14 s on 4 vCPUs (AMD EPYC).", "r²SCAN+U single point, 66 runs (spin-polarised): from 3.8 min (156 atoms, 16 k-points) to 47 min (260 atoms, 12 k-points) on 16 vCPUs, summing to 18 h.", "r²SCAN+U single point, 8 runs (260 atoms, spin-polarised): from 12 min to 38 min (both of those: 24 k-points) on 32 vCPUs, summing to 3.1 h.", "PBEsol+U single point, 4 runs (52 atoms, spin-polarised): from 19 s (24 k-points) to 87 s (128 k-points) on 16 vCPUs, summing to 3.4 min.", "PBEsol+U search for the lowest filling of the orbitals (52 atoms, 9 k-points, spin-polarised, light settings): 29 s on 16 vCPUs (AMD EPYC).", "PBEsol+U relaxation (52 atoms, 40 k-points, spin-polarised, 6 steps): 50 s on 16 vCPUs (AMD EPYC).", "PBEsol+U single point with band energies, 3 runs (52 atoms, 98 k-points, spin-polarised): from 92 s (bands at 15 k-points) to 4.6 min (bands at 163 k-points) on 16 vCPUs (Intel Xeon), summing to 8.2 min.", "PBEsol+U DFPT permittivity and Born charges with their ground state (52 atoms, 98 k-points, further k-points of its own for the field's response, spin-polarised): 43 min on 16 vCPUs (Intel Xeon).", "phono3py and FourPhonon, phonon Boltzmann transport with three-phonon scattering and randomly sampled four-phonon processes, after a fit of force constants to given forces (26 atoms, 245 three-phonon q-points): 28 min on 16 vCPUs (AMD EPYC).", "Together these used 411 vCPU-hours."]}}